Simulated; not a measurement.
{"molecule": "Li(MeCp)", "what": "How (methylcyclopentadienyl)lithium ionises, takes up an electron and breaks into ions, in the gas", "formula": "C6H7Li", "ligands": {"MeCp": "methylcyclopentadienyl"}, "about": "Each species is calculated as one molecule in vacuum, in its lowest form found. Molecules are chosen to fill series, and some have never been made.", "series": ["The ions of M(MeCp), in the gas", "The ions of LiX, in the gas", "Ions by the loss of MeCp from M(MeCp), in the gas", "Ions by the loss of X from LiX, in the gas"], "method": {"program": "PySCF 2.15.1, with density fitting. Our own code converges most of its orbitals, by direct minimisation, moves the atoms, and does some of its sums in a faster order.", "structures": "Relaxed in ωB97X-D3(BJ) and def2-TZVP (def2-SVP on C and H past 12 atoms), with core potentials beyond Kr, and with diffuse s and p functions for an anion. Differences of its forces gave the harmonic vibrations. Hirshfeld's charges and spins rest on spherical, spin-restricted Hartree–Fock atoms in their ground configurations, with fractional fillings.", "search": "A neutral's shapes, conformers and spins were searched with the learned potential OrbMol-v2, and then with DFT. Each ion was relaxed in its likely spins, first in def2-SVP, from the neutral's structure, from forms that the potential proposed and, with up to 8 atoms, from stretched and bent ones. It's the lowest form that any start reached, even if its bonds changed. Other isomers weren't searched for, and may lie lower.", "energies": "Differences of single points on those structures, with all electrons and scalar relativity (X2C), in x2c-TZVPPall with diffuse s, p and d functions (on H, x2c-TZVPall with a diffuse s). Each electronic state is the lowest found in ωB97X-D3(BJ), and the other methods start from it. Open shells are unrestricted, and so is a singlet where that was found to lower it. The main method is ωB97M-V, whose VV10 term is added after convergence, and B2GP-PLYP is a double hybrid. Each species has the spin that is lowest in ωB97M-V, unless all three other functionals put another lower. PBE0, and r²SCAN more so, tend to spread a hole or an extra electron too widely, which makes such ions too stable. An anion counts only if it holds its electron, in ωB97M-V and at its own structure, since the energy of one that doesn't depends on the basis.", "CCSD(T)": "On BHandHLYP's determinant of the same state, in x2c-QZVPPall with diffuse s to f functions (on H, x2c-TZVPPall with diffuse s and p). The empty orbitals are cut to the natural ones with fillings over about 10⁻⁴, and MP2 adds the rest. The valence is correlated, with the outer core of groups 1 to 12 and the filled d shell of groups 13 and 14. It isn't extrapolated to a complete basis.", "shared_terms": "Every method's value includes the same spin–orbit shift, from two-component X2C with Boettger's screening, in a split-valence basis, with 30% exact and 70% non-collinear Slater exchange, whose spin part is scaled where a transition metal's spin would otherwise change. In tests that scaling itself lowered a state by up to 0.14 eV (2% of an ionisation energy), and which states had it isn't recorded. The shift can also miss much of a degenerate level's lowering, which matters most in small radicals of heavy metals. Adiabatic values and thresholds are for 0 K, with the same unscaled zero-point energies. Vertical ones have none. An affinity is positive where the anion lies below the neutral.", "neutrals_whose_search_was_refined_in_PBE0-D3(BJ)_in_dft": ["Li(MeCp)", "MeCp"]}, "checks_against_measurements": ["On 58 measured vertical ionisation energies of main-group molecules (all closed-shell, and mostly halides, hydrides and organics), ωB97M-V is off by a mean of 0.14 eV (1.3%), which passes the limit of 3% that was set beforehand, as do its trends. It had no case like this one, so this counts as unchecked.", "On 34 measured adiabatic ionisation energies of main-group molecules (mostly small hydrides, halides and alkyls, and none of Ga, In, Sn or Zn), ωB97M-V is off by a mean of 0.16 eV (1.6%), which passes the limit of 3% that was set beforehand, as do its trends. It had no case like this one, so this counts as unchecked.", "On 16 measured thresholds of dissociative ionisation (of halomethanes, three hydrides and three carbonyls), ωB97M-V is off by a mean of 0.25 eV (2.1%), which passes the limit of 3% that was set beforehand, as do its trends. It had no case like this one, so this counts as unchecked.", "Vertical affinities and the other thresholds have no check of their own."], "check_of_the_search": "120 of these molecules, of up to 25 atoms, were drawn at random and calculated again from other starts, with twice the search. Of 63 main-group ones, 59 kept their ionisation energies and adiabatic affinity within 0.05 eV (about 0.5% of an ionisation energy), and in 1 a value changed by over 0.2 eV or only one search found the ion. Of 57 with a transition metal, 54 kept their ionisation energies and adiabatic affinity within 0.05 eV (about 0.5% of an ionisation energy), and in none a value changed by over 0.2 eV or only one search found the ion.", "check_in_a_second_code": "Psi4 1.11 repeated ωB97M-V's single points for 56 small molecules drawn at random, from its own first guess and with no search for the electronic state. Of 99 adiabatic ionisation energies and affinities, 88 agree within 0.02 eV (about 0.2% of an ionisation energy, or 1% of an affinity), and 9 differ by over 0.1 eV. In 8 of those Psi4's total energies are the higher, as they would be if it stopped in a higher state. The median difference is 0.3 meV. ", "doubts": ["Some of these results are doubtful; see the notes after them."], "ionisation": {"vertical_ionisation_energy": {"eV": {"ωB97M-V": 7.68, "PBE0-D3(BJ)": 7.61, "r²SCAN-D4": 7.53, "B2GP-PLYP-D3(BJ)": 7.7, "CCSD(T)": 7.72}, "agreement": "They agree on its sign, and span 0.19 eV (2% of ωB97M-V's).", "of_which_eV": {"spin–orbit": 0.0}}, "adiabatic_ionisation_energy": {"eV": {"ωB97M-V": 7.24, "PBE0-D3(BJ)": 7.21, "r²SCAN-D4": 7.11, "B2GP-PLYP-D3(BJ)": 7.28, "CCSD(T)": 7.3}, "agreement": "They agree on its sign, and span 0.19 eV (3% of ωB97M-V's).", "of_which_eV": {"zero-point": -0.07, "spin–orbit": 0.0}}, "the_ion's_relaxation_from_the_neutral's_structure_in_ωB97M-V_eV": -0.36, "the_orbital_that_is_emptied_in_ωB97M-V": {"percent_on": {"C 2p": 94, "H 1s": 4}, "rms_radius_Å": 1.8, "without_that_electron_it_is_a": "doublet"}}, "attachment": {"notes": ["At the neutral's structure, Li(MeCp)⁻ isn't bound in these calculations, so no vertical affinity is given.", "The lowest form found of Li(MeCp)⁻ doesn't hold its electron in ωB97M-V.", "With its dipole of 3.7 D in ωB97M-V, the neutral may hold an electron very weakly at its own structure, farther out than these bases reach."]}, "breaking": {"a_threshold_is": "The least energy that an electron has to bring, for two parts at rest in their lowest forms. An ion can appear later than that, since no barrier or rate of breaking is calculated, and attachment happens only at the molecule's resonances, which aren't calculated either. A negative threshold means that the step gives out energy. To break a bond into neutrals or an ion pair, an electron usually has to excite the molecule first, which can take several eV more than the energy given. Only the breaks that are listed were calculated, and another, such as one within a ligand or the loss of H2 or HX, may need less.", "breaks": [{"parts": [{"species": "Li", "name": "lithium atom", "spins": {"Li": "doublet", "Li⁺": "singlet", "Li⁻": "singlet"}, "in_ωB97M-V_eV": {"adiabatic ionisation energy": 5.35, "adiabatic electron affinity": 0.47}}, {"species": "MeCp", "name": "methylcyclopentadienyl radical", "spins": {"MeCp": "doublet", "MeCp⁺": "triplet", "MeCp⁻": "singlet"}, "in_ωB97M-V_eV": {"adiabatic ionisation energy": 8.0, "adiabatic electron affinity": 1.6}}], "thresholds": [{"bond dissociation energy at 0 K": "Li(MeCp) → Li + MeCp", "eV": {"ωB97M-V": 3.53, "PBE0-D3(BJ)": 3.35, "r²SCAN-D4": 3.29, "B2GP-PLYP-D3(BJ)": 3.49, "CCSD(T)": 3.56}, "agreement": "They agree on its sign, and span 0.27 eV (8% of ωB97M-V's).", "of_which_eV": {"zero-point": -0.15, "spin–orbit": 0.0}}, {"dissociative ionisation": "e⁻ + Li(MeCp) → Li⁺ + MeCp + 2 e⁻", "eV": {"ωB97M-V": 8.89, "PBE0-D3(BJ)": 8.92, "r²SCAN-D4": 8.67, "B2GP-PLYP-D3(BJ)": 8.95, "CCSD(T)": 8.93}, "agreement": "They agree on its sign, and span 0.28 eV (3% of ωB97M-V's).", "of_which_eV": {"zero-point": -0.15, "spin–orbit": 0.0}, "dissociation_energy_of_Li(MeCp)⁺_into_these_in_ωB97M-V_eV": 1.65}, {"dissociative ionisation": "e⁻ + Li(MeCp) → Li + MeCp⁺ + 2 e⁻", "eV": {"ωB97M-V": 11.54, "PBE0-D3(BJ)": 11.25, "r²SCAN-D4": 11.13, "B2GP-PLYP-D3(BJ)": 11.37, "CCSD(T)": 11.64}, "agreement": "They agree on its sign, and span 0.51 eV (4% of ωB97M-V's).", "of_which_eV": {"zero-point": -0.12, "spin–orbit": 0.0}, "dissociation_energy_of_Li(MeCp)⁺_into_these_in_ωB97M-V_eV": 4.3}, {"dissociative attachment": "e⁻ + Li(MeCp) → Li⁻ + MeCp", "eV": {"ωB97M-V": 3.07, "PBE0-D3(BJ)": 2.86, "r²SCAN-D4": 2.84, "B2GP-PLYP-D3(BJ)": 3.06, "CCSD(T)": 2.94}, "agreement": "They agree on its sign, and span 0.23 eV (7% of ωB97M-V's).", "of_which_eV": {"zero-point": -0.15, "spin–orbit": 0.0}}, {"dissociative attachment": "e⁻ + Li(MeCp) → Li + MeCp⁻", "eV": {"ωB97M-V": 1.93, "PBE0-D3(BJ)": 1.8, "r²SCAN-D4": 1.78, "B2GP-PLYP-D3(BJ)": 1.84, "CCSD(T)": 1.9}, "agreement": "They agree on its sign, and span 0.15 eV (8% of ωB97M-V's).", "of_which_eV": {"zero-point": -0.17, "spin–orbit": 0.0}}, {"ion pair": "e⁻ + Li(MeCp) → Li⁺ + MeCp⁻ + e⁻", "eV": {"ωB97M-V": 7.29, "PBE0-D3(BJ)": 7.37, "r²SCAN-D4": 7.17, "B2GP-PLYP-D3(BJ)": 7.3, "CCSD(T)": 7.28}, "agreement": "They agree on its sign, and span 0.20 eV (3% of ωB97M-V's).", "of_which_eV": {"zero-point": -0.17, "spin–orbit": 0.0}}]}], "notes": ["In ωB97M-V the lowest dissociative ionisation here is e⁻ + Li(MeCp) → Li⁺ + MeCp + 2 e⁻, at 8.89 eV. It's the lowest in the other methods too.", "In ωB97M-V the lowest dissociative attachment here is e⁻ + Li(MeCp) → Li + MeCp⁻, at 1.93 eV. It's the lowest in the other methods too."]}, "structures": [{"species": "Li(MeCp)", "spin": "singlet", "in_ωB97X-D3(BJ)": {"parts": [{"part": "Li", "count": 1, "Hirshfeld_charge_e": 0.44}, {"part": "MeCp", "count": 1, "distances_Å": {"Li–C": [2.078, 2.078, 2.082, 2.082, 2.098]}, "Hirshfeld_charge_e": -0.44}], "zero_point_energy_eV": 3.084, "atoms_Å": "Li 0.000 0.000 0.000; C -1.248 -1.238 -1.116; C -1.094 0.004 -1.790; C -2.203 0.926 -2.227; C 0.293 0.172 -2.054; C 0.989 -0.963 -1.553; C 0.035 -1.836 -0.972; H -2.197 -1.669 -0.792; H -2.571 0.655 -3.232; H -1.865 1.973 -2.277; H -3.064 0.879 -1.542; H 0.740 1.019 -2.580; H 2.065 -1.137 -1.618; H 0.245 -2.802 -0.510"}}, {"species": "Li(MeCp)⁺", "spin": "doublet", "⟨S²⟩_in_ωB97M-V": 0.76, "starts_relaxed": {"by the learned potential": 14, "by DFT": 2}, "in_ωB97X-D3(BJ)": {"parts": [{"part": "Li", "count": 1, "Hirshfeld_charge_e": 0.58, "Hirshfeld_spin": 0.04}, {"part": "MeCp", "count": 1, "distances_Å": {"Li–C": [2.254, 2.254, 2.257, 2.257, 2.302]}, "Hirshfeld_charge_e": 0.42, "Hirshfeld_spin": 0.96}], "zero_point_energy_eV": 3.012, "atoms_Å": "Li 0.000 0.000 0.000; C -1.329 -1.299 -1.282; C -1.168 -0.036 -1.984; C -2.261 0.853 -2.444; C 0.250 0.147 -2.239; C 0.906 -0.989 -1.812; C -0.091 -1.901 -1.207; H -2.283 -1.722 -0.964; H -2.569 0.535 -3.458; H -1.934 1.900 -2.526; H -3.151 0.779 -1.802; H 0.689 0.998 -2.763; H 1.971 -1.207 -1.922; H 0.129 -2.892 -0.803"}}], "notes_on_the_results": {"doubts": ["The methods disagree on the spin of MeCp⁺: the singlet is lower in ωB97M-V, by up to 0.04 eV. The relaxed MeCp⁺ is taken as the triplet in every method."]}, "run_times": ["ωB97X-D3(BJ) relaxations of a neutral species, with its vibrations, and its single points in four functionals and with spin–orbit coupling, and its ions at that structure, its Hartree–Fock orbitals and its dipole in small fields, in PySCF (14 atoms): 258 s on 8 vCPUs (AMD EPYC).", "CCSD(T) in a quadruple-zeta basis, in PySCF, 3 runs (14 atoms): 131 to 578 s each on 16 vCPUs (AMD EPYC).", "search over the ions' shapes, conformers and spins, with the learned potential OrbMol-v2, 2 runs (13 to 14 atoms): 44 to 146 s each on 4 vCPUs (AMD EPYC).", "ωB97X-D3(BJ) relaxations of a cation, with its vibrations, and its single points in four functionals and with spin–orbit coupling, in PySCF (14 atoms): 293 s on 8 vCPUs (AMD EPYC).", "ωB97X-D3(BJ) relaxations of an anion, in PySCF (14 atoms): 385 s on 8 vCPUs (AMD EPYC).", "ωB97X-D3(BJ) relaxations of a neutral species, with its vibrations, and its single points in four functionals and with spin–orbit coupling, and its ions at that structure, its Hartree–Fock orbitals and its dipole in small fields, in PySCF, 2 runs (1 to 13 atoms): 17 to 669 s each on 4 vCPUs (AMD EPYC).", "CCSD(T) in a quadruple-zeta basis, in PySCF, 3 runs (1 atoms): 4 to 8 s each on 4 vCPUs (AMD EPYC).", "ωB97X-D3(BJ) relaxations of a cation, with its vibrations, and its single points in four functionals and with spin–orbit coupling, in PySCF, 2 runs (1 to 13 atoms): 6 to 481 s each on 4 vCPUs (AMD EPYC).", "ωB97X-D3(BJ) relaxations of an anion, with its vibrations, and its single points in four functionals and with spin–orbit coupling, in PySCF, 2 runs (1 to 13 atoms): 10 to 534 s each on 4 vCPUs (AMD EPYC).", "CCSD(T) in a quadruple-zeta basis, in PySCF, 6 runs (13 atoms): 183 to 767 s each on 8 vCPUs (AMD EPYC)."]}